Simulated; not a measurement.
{"formula": "C18H16F4N2", "space_group": "P-1", "property": "effective masses", "method": {"name": "r²SCAN+rVV10 without spin–orbit coupling or phonons, as the bare bands' conductivity masses, averaged over each edge's carriers at 300 K", "program": "The DFT code and BoltzTraP2 26.3.1"}, "notes": ["A carrier's mass is the harmonic mean over directions.", "The distance to the next band is the least at one k-point, among the states within 0.1 eV of the edge.", "Values are capped at 50 mₑ. A heavier mass is only rough, and the interpolation's noise can make it far too light.", "Coordinates of k are in the reciprocal axes of the conventional cell.", "The remaining notes are on the crystal's structure and ground state.", "In a crystal of molecules, the gap in r²SCAN+rVV10 was typically 35 to 45% narrower than by G₀W₀ in our tests."], "values": {"electron_mass_mₑ": 6.2, "electron_masses_by_direction_mₑ": {"at 17° from [110]": 3.4, "at 20° from c": 5.5, "at 22° from [1−10]": "over 50"}, "electron_density_of_states_mass_mₑ": 7.1, "effective_density_of_conduction_states_at_300_K_per_cm3": 4.8e+20, "conduction_bottom_at": "zone-boundary point k = (0, 0.5, −0.5)", "distance_to_the_next_conduction_band_eV": 0.04, "hole_mass_mₑ": 5.6, "hole_masses_by_direction_mₑ": {"at 15° from the normal to the ab plane": 2.6, "at 19° from a": 9.4, "at 20° from [110]": 24}, "hole_density_of_states_mass_mₑ": 6.1, "effective_density_of_valence_states_at_300_K_per_cm3": 3.7e+20, "valence_top_at": "zone-boundary point k = (0, 0.5, −0.5)", "distance_to_the_next_valence_band_eV": 0.0}, "structure": {"cell": {"a": 6.184, "b": 8.67, "c": 14.635, "alpha": 105.69, "beta": 93.15, "gamma": 91.42}, "sites": [["C", "2i", 0.0147, 0.0129, 0.4513], ["C", "2i", 0.0257, 0.8561, 0.3734], ["C", "2i", 0.0286, 0.5562, 0.0491], ["C", "2i", 0.1554, 0.4322, 0.8844], ["C", "2i", 0.1856, 0.3666, 0.6239], ["C", "2i", 0.2576, 0.9877, 0.0994], ["C", "2i", 0.2626, 0.4171, 0.2942], ["C", "2i", 0.2762, 0.298, 0.3415], ["C", "2i", 0.3379, 0.8913, 0.8196], ["C", "2i", 0.3495, 0.1242, 0.0841], ["C", "2i", 0.3719, 0.6007, 0.5937], ["C", "2i", 0.3725, 0.6578, 0.894], ["C", "2i", 0.3757, 0.4756, 0.6373], ["C", "2i", 0.3745, 0.9113, 0.157], ["C", "2i", 0.4219, 0.0288, 0.8019], ["C", "2i", 0.4348, 0.5268, 0.3062], ["C", "2i", 0.4468, 0.808, 0.8767], ["C", "2i", 0.4604, 0.2877, 0.3979], ["H", "2i", 0.0405, 0.4091, 0.5938], ["H", "2i", 0.0676, 0.676, 0.0425], ["H", "2i", 0.065, 0.8841, 0.3073], ["H", "2i", 0.1179, 0.9178, 0.5677], ["H", "2i", 0.1117, 0.3407, 0.8177], ["H", "2i", 0.1572, 0.7851, 0.3926], ["H", "2i", 0.0985, 0.9437, 0.0667], ["H", "2i", 0.122, 0.4225, 0.2473], ["H", "2i", 0.1732, 0.5158, 0.0812], ["H", "2i", 0.1647, 0.0837, 0.4539], ["H", "2i", 0.1424, 0.2117, 0.3331], ["H", "2i", 0.3026, 0.3937, 0.9166], ["H", "2i", 0.3069, 0.8038, 0.1702], ["H", "2i", 0.3325, 0.0866, 0.7553], ["H", "2i", 0.489, 0.609, 0.9371], ["H", "2i", 0.4765, 0.1955, 0.4348], ["N", "2i", 0.1815, 0.2328, 0.6444], ["N", "2i", 0.1933, 0.5825, 0.8613], ["F", "2i", 0.1423, 0.834, 0.7785], ["F", "2i", 0.1933, 0.6117, 0.5392], ["F", "2i", 0.2356, 0.1973, 0.0277], ["F", "2i", 0.422, 0.6386, 0.2582]], "relaxed_in": "r²SCAN+rVV10", "starting_structure": "a measured one from the Crystallography Open Database"}, "ground_state": {"method": "r²SCAN+rVV10", "program": "dft", "energy_above_hull_meV_per_atom": 304, "magnetic_order": "none"}, "notes_on_the_results": {"notes": ["Electrons, whose edge lies at the zone-boundary point k = (0, 0.5, −0.5): 3.43 mₑ at 17° from [110], 5.54 at 20° from c and 99 at 22° from [1−10], with a harmonic mean of 6.22. Their density-of-states mass, with all bands and valleys, is 7.11 mₑ. At the edge's own wavevector, the next band lies 0.15 eV higher. Among the states within 0.1 eV of the edge, that vertical distance falls to about 0.04 eV.", "The remaining notes are on the crystal's structure and ground state.", "Its volume ends 6% smaller than in the measured structure from which it began. The calculation leaves out thermal and zero-point expansion."], "on_the_method": {"known_error": "We have no test on crystals of molecules or on bands as narrow as its electrons' and holes', whose masses depend strongly on the functional, and whose real carriers often hop as small polarons."}}, "run_times": {"this_property": ["r²SCAN+rVV10 single point with band energies, 6 runs (80 atoms, 18 k-points): from 17 s (bands at 2 k-points) to 3.7 min (bands at 320 k-points) on 16 vCPUs (Intel Xeon), summing to 10 min.", "BoltzTraP2, band interpolation and Boltzmann transport (80 atoms, 13 bands, 495 irreducible k-points): 6 s on 4 vCPUs (AMD EPYC).", "Together these used 2.8 vCPU-hours."]}}